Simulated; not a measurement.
{"property": "core-level binding energies and their shifts (XPS)", "surface": "hydroxylated monoclinic ZrO₂(-111), with 4.5 bridging OH per nm²", "species": "Ta(NMe2)5 (pentakis(dimethylamido)tantalum), adsorbed whole. Its Ta is bonded to 1 O of the surface. It accepts 1 hydrogen bond. Within the slab 1 Zr–O bond opened.", "structure_from": "r²SCAN+rVV10 in our DFT code relaxed it, after a search with a learned potential. It's the lowest structure found in which the adsorbate stays whole, but the search also met a lower product of a reaction. In that functional it lies at -1.49 eV from the clean slab and the free adsorbate.", "series": ["Core levels after adsorption of compounds of Ta on hydroxylated monoclinic ZrO₂(-111), with 4.5 bridging OH per nm², changing the ligands", "Core levels after adsorption of Ta(NMe2)5 on hydroxylated crystalline oxides, changing the oxide", "Core levels after adsorption of Ta(NMe2)5 on monoclinic ZrO₂(-111), changing how the surface is ended"], "slab": "The slab was cut from the bulk crystal, with 3 trilayers, of which the lowest is held. Water was split on it, at places that were sought with the learned potential PET-MAD and ranked in r²SCAN+rVV10. Its back has the same ending, which is held too. Here its cell has 42 H, 78 O, 36 Zr, Ta, 10 C and 5 N in all, on 1.33 nm², which makes 0.75 of the added species per nm². Every OH bridges two Zr, whereas half of those on the like face of HfO₂ are terminal, so the two differ in their sites as well as their cation.", "definition": "A binding energy is the energy that takes one electron out of that atom's core shell, with the other electrons relaxed and the nuclei held, as in the main line of an X-ray photoelectron spectrum (XPS). It counts from the clean face's vacuum level, with the substrate's own lines held where they are on the clean face, as spectra are aligned in practice. A measured spectrum counts from the sample's Fermi level, and so lies several eV lower, so it's the distances between the lines here, the substrate's included, that compare with one. A shift is this line less the other, so that a positive one is a higher binding energy. Its initial-state part is the change in the depth of the shell's Kohn–Sham level without a hole, and its final-state part is the rest, which is negative where the hole is better screened. Satellites, multiplets and vibrations are left out.", "method": "Plane-wave PAW DFT in VASP 6.6.1, in r²SCAN, HSE06 and PBEsol, all on that one structure, with a cutoff of 450 eV, real-space projectors, Gaussian smearing of 0.05 eV, the Γ point, and the Coulomb kernel cut off across the vacuum. The PAW files are H, O, Zr_sv, Ta_pv, C and N_GW. Each energy is the difference of two self-consistent total energies, with and without the hole (ΔSCF). The hole is spherical and has no spin, and the rest of the core is frozen. The runs have no spin. The electron leaves the slab. Our own classical correction turns the thin slab, with a hole in every cell, into a thick solid with one hole. It treats the hole as a charge in a layered dielectric (after Komsa and Pasquarello, Phys. Rev. Lett. 110, 095505, 2013), whose permittivity is the slab's own answer to a field in r²SCAN. With a hole the bands' fillings are held, with few or no empty bands, so VASP's warnings of too few bands and of their order are expected. The energy is minimised until a step gains under 3 meV, or for at most 16 steps (twice, if those still gain over 30), in PBEsol from the ground state's orbitals, and then in each other functional from the last one's. That aims at the state which grows out of the ground state, though where the hole pulls an empty level down, electrons can drift into it. Charges are Bader's, from critic2, and count the hole's own. They're only a rough guide to a shift, since a hole makes its atom's basin swell, and the border between two atoms of one element moves easily. So a species' gain of Bader electrons overstates what the hole draws from the slab, most of all where its atom is bonded to the surface. A bond here is a distance within about 0.4 Å of the sum of two covalent radii.", "scale": "The calculation gives only differences, so each functional is made to match one measured line of each element, which no shift depends on: Ta 4f7/2 at 21.6 eV from the Fermi level in tantalum (as given by the X-Ray Data Booklet), with HSE06 made to match r²SCAN on TaCl5 gas instead; N 1s at 405.52 eV in NH3 gas (as given by Jana and Herbert, 2023); C 1s at 290.84 eV in CH4 gas (as given by Wang and Chong, 2025); O 1s at 539.9 eV in H2O gas (as given by Ozaki et al., 2016); Zr 3d5/2 at 178.8 eV from the Fermi level in zirconium (as given by the X-Ray Data Booklet), with HSE06 made to match r²SCAN on ZrCl4 gas instead. ", "known_errors": "Our lab check was on OH, water and small molecules on oxides, half of them on TiO₂. r²SCAN missed 14 measured shifts between two lines of one element in one sample by 0.30 eV on average, or 11% of their mean size (HSE06 by 0.31 eV and PBEsol by 0.29 eV), and by 1.1 at most, and had the right sign in 14 of the 14 of 0.2 eV or more. It missed 4 distances between lines of unlike elements by 0.34 eV on average, or 0.16% (HSE06 by 0.26 eV and PBEsol by 0.53 eV), and by 0.5 at most. That met our own marks. It had no case like this one, with such a species on this sort of substrate, so these values' errors may be larger. A transition metal's own line in a compound is less sure: r²SCAN missed 6 measured shifts of Ti, Cr, Fe and Co between gases by 0.45 eV on average, or 18% (HSE06 by 0.30 eV). The scale of Ta and Zr is set in a metallic crystal, and carries over to other materials less well. On such scales r²SCAN's binding energies of gases were off from measurements by -0.1 to +0.1 eV for Sn, -1.2 to -0.3 eV for Ti, -1.1 to -0.3 eV for Cr, +0.3 to +0.4 eV for Fe and +0.2 to +0.9 eV for Co (at most 0.3%), and no other element was tested. A distance between such a line and another element's has that error too, and shifts between like compounds should be surer. On the molecules by which we chose the PAW files, r²SCAN's shifts differed on average from those of all-electron PySCF, whose whole core relaxes, by 0.19 eV for Ta (6%; 3 molecules; 0.07 eV in the final-state part alone), 0.04 eV for N (1%; 8 molecules; 0.02 eV in the final-state part alone), 0.05 eV for C (1%; 10 molecules; 0.03 eV in the final-state part alone), 0.03 eV for O (2%; 8 molecules; 0.05 eV in the final-state part alone) and 0.05 eV for Zr (2%; 4 molecules; 0.05 eV in the final-state part alone). In tests on a few insulators and semiconductors, a line moved by 0.03 eV on average and 0.16 at most with the holes twice as far apart, at the same coverage (21 holes, in PBEsol); by 0.03 eV on average and 0.10 at most with a thicker slab (9 holes, in PBEsol); by 0.01 eV on average and 0.08 at most with a finer k-mesh (15 holes, in PBEsol); by 0.03 eV on average and 0.13 at most with a cutoff of 600 eV and exact projectors (9 holes, in r²SCAN). Between our thin slabs of one compound, the distance of the substrate's own lines from each other varies by up to about 0.4 eV (0.7 in SrTiO₃). No shift of a surface species from a free molecule was checked against measurements, and such a one also has the error of the face's vacuum level. The lines are for this coverage, and include the field of the species in the other cells. In three PBEsol tests outside metals, a quarter of the coverage moved a line by 0.14 to 0.37 eV, or 14 to 27% of the species' change to the vacuum level. A line also depends on its structure: bonds 0.02 Å shorter moved one molecule's Hf 4f by 0.22 eV.", "substrate": {"about": "Its own lines are of a hole on one atom near the clean slab's middle, which is only 5 Å under its outermost atoms, moved by their initial-state shifts to the mean of that element's atoms there.", "binding_energy_eV": {"Zr 3d5/2": {"r²SCAN": 186.1, "HSE06": 186.12, "PBEsol": 185.78}, "O 1s": {"r²SCAN": 534.66, "HSE06": 534.63, "PBEsol": 534.83}}, "standard_deviation_of_those_atoms'_levels_in_r²SCAN_eV": {"Zr": 0.05, "O": 0.22}, "electronic_permittivity_in_the_slab's_middle_in_r²SCAN": 4.9, "change_of_the_vacuum_level_from_the_clean_face's_in_r²SCAN_eV": 0.2}, "lines": [{"line": "Ta 4f7/2", "atom": "Ta1", "which_is": "Ta in Ta(NMe2)5, bonded to 5 N, and to O of the surface", "atoms_like_it_with_itself": 1, "bond_lengths_ang": {"N": [2.01, 2.05, 2.06, 2.1, 2.13], "surface O": [2.19]}, "height_over_the_clean_face's_outermost_heavy_atom_ang": 2.9, "binding_energy_eV": {"r²SCAN": 28.57, "HSE06": 28.53, "PBEsol": 28.06}, "shifts": [{"from": "free Ta(NMe2)5's Ta bonded to 5 N", "eV": {"r²SCAN": -0.81, "HSE06": -0.81, "PBEsol": -0.84}, "initial-state_part_in_r²SCAN_eV": 0.13, "final-state_part_in_r²SCAN_eV": -0.94}], "in_r²SCAN": {"bader_charge_without_and_with_the_hole_e": [2.67, 2.38], "species'_gain_of_bader_electrons_with_the_hole": 0.16, "correction_for_the_hole's_images_already_included_eV": 3.0}}, {"line": "N 1s", "atom": "N2", "which_is": "N in Ta(NMe2)5, bonded to 2 C and Ta", "atoms_like_it_with_itself": 5, "bond_lengths_ang": {"C": [1.45, 1.45], "Ta": [2.06]}, "height_over_the_clean_face's_outermost_heavy_atom_ang": 3.2, "binding_energy_eV": {"r²SCAN": 401.66, "HSE06": 401.67, "PBEsol": 401.86}, "shifts": [{"from": "free Ta(NMe2)5's N bonded to 2 C and Ta (the mean of 5 such atoms, at 402.88 eV in r²SCAN, which lie from 402.74 to 403.32)", "eV": {"r²SCAN": -1.22, "HSE06": -1.27, "PBEsol": -1.2}, "initial-state_part_in_r²SCAN_eV": -0.33, "final-state_part_in_r²SCAN_eV": -0.89}], "in_r²SCAN": {"bader_charge_without_and_with_the_hole_e": [-1.24, -1.18], "species'_gain_of_bader_electrons_with_the_hole": 0.1, "range_of_the_like_atoms'_initial-state_shifts_from_this_one_eV": [-0.07, 0.29], "correction_for_the_hole's_images_already_included_eV": 2.99}}, {"line": "C 1s", "atom": "C3", "which_is": "C in Ta(NMe2)5, bonded to 3 H and N", "atoms_like_it_with_itself": 9, "bond_lengths_ang": {"H": [1.09, 1.1, 1.11], "N": [1.45]}, "height_over_the_clean_face's_outermost_heavy_atom_ang": 3.0, "binding_energy_eV": {"r²SCAN": 289.58, "HSE06": 289.57, "PBEsol": 289.57}, "shifts": [{"from": "free Ta(NMe2)5's C bonded to 3 H and N", "eV": {"r²SCAN": -1.09, "HSE06": -1.12, "PBEsol": -1.07}, "initial-state_part_in_r²SCAN_eV": -0.2, "final-state_part_in_r²SCAN_eV": -0.89}], "in_r²SCAN": {"bader_charge_without_and_with_the_hole_e": [0.35, -0.75], "species'_gain_of_bader_electrons_with_the_hole": 0.08, "range_of_the_like_atoms'_initial-state_shifts_from_this_one_eV": [-0.26, 0.24], "correction_for_the_hole's_images_already_included_eV": 2.98}}, {"line": "C 1s", "atom": "C4", "which_is": "C in Ta(NMe2)5, bonded to 3 H and N", "atoms_like_it_with_itself": 1, "bond_lengths_ang": {"H": [1.1, 1.1, 1.12], "N": [1.42]}, "height_over_the_clean_face's_outermost_heavy_atom_ang": 1.2, "binding_energy_eV": {"r²SCAN": 289.79, "HSE06": 289.82, "PBEsol": 289.72}, "shifts": [{"from": "free Ta(NMe2)5's C bonded to 3 H and N", "eV": {"r²SCAN": -0.88, "HSE06": -0.87, "PBEsol": -0.93}, "initial-state_part_in_r²SCAN_eV": 0.42, "final-state_part_in_r²SCAN_eV": -1.3}], "in_r²SCAN": {"bader_charge_without_and_with_the_hole_e": [0.38, -0.73], "species'_gain_of_bader_electrons_with_the_hole": 0.1, "correction_for_the_hole's_images_already_included_eV": 2.81}}, {"line": "O 1s", "atom": "O5", "which_is": "surface O bonded to H and Zr, and to Ta of the species", "atoms_like_it_with_itself": 1, "bond_lengths_ang": {"H": [0.97], "Zr": [2.13], "species Ta": [2.19]}, "height_over_the_clean_face's_outermost_heavy_atom_ang": 0.8, "binding_energy_eV": {"r²SCAN": 535.43, "HSE06": 535.4, "PBEsol": 535.47}, "shifts": [{"from": "the substrate's own line", "eV": {"r²SCAN": 0.77, "HSE06": 0.76, "PBEsol": 0.64}, "initial-state_part_in_r²SCAN_eV": -0.03, "final-state_part_in_r²SCAN_eV": 0.8}], "in_r²SCAN": {"bader_charge_without_and_with_the_hole_e": [-1.32, -0.87], "correction_for_the_hole's_images_already_included_eV": 2.77}}, {"line": "Zr 3d5/2", "atom": "Zr6", "which_is": "surface Zr bonded to 6 O", "atoms_like_it_with_itself": 1, "bond_lengths_ang": {"O": [2.08, 2.11, 2.12, 2.14, 2.14, 2.17]}, "height_over_the_clean_face's_outermost_heavy_atom_ang": -1.8, "doubt": "Its energy was slow to settle, probably as electrons drifted into a level that the hole pulls down. So every functional's value may include some or all of that transfer, and a measured line may be split, or lie higher. ", "binding_energy_eV": {"r²SCAN": 186.04, "HSE06": 186.17, "PBEsol": 185.8}, "shifts": [{"from": "the substrate's own line", "eV": {"r²SCAN": -0.06, "HSE06": 0.05, "PBEsol": 0.02}, "initial-state_part_in_r²SCAN_eV": 0.04, "final-state_part_in_r²SCAN_eV": -0.1}], "in_r²SCAN": {"bader_charge_without_and_with_the_hole_e": [2.61, 2.57], "correction_for_the_hole's_images_already_included_eV": 2.67}}], "agreement_of_the_functionals": {"shifts_whose_sign_they_agree_on": 5, "shifts_whose_sign_they_disagree_on": 0, "other_shifts_within_0.1_eV_of_zero_in_one_or_more": 1, "their_mean_span": "0.08 eV, or 9% of the shifts' mean size"}, "clean_face's_top_atoms'_binding_energies_in_r²SCAN_eV": ["O bonded to H and 2 Zr, 0.0 Å deep: 535.68", "O bonded to H and 2 Zr, 0.3 Å deep: 536.22", "Zr bonded to 7 O, 1.2 Å deep: 186.55", "O bonded to 3 Zr, 1.2 Å deep: 534.07", "Zr bonded to 6 O, 1.7 Å deep: 185.88", "O bonded to 4 Zr, 2.6 Å deep: 534.58", "Zr bonded to 7 O, 2.0 Å deep: 186.24", "O bonded to 3 Zr, 1.8 Å deep: 534.34", "O bonded to 3 Zr, 2.8 Å deep: 534.17"], "structure": {"about": "In Å, with z along the outward normal. The atoms with lines are numbered, and the rest of the species and the slab's nearest atoms follow.", "cell_ang": [[11.97, 0.0, 0.0], [-4.981, 11.115, 0.0], [0.0, 0.0, 27.0]], "atoms": ["Ta1 0.00 0.00 0.00", "N2 -1.34 1.53 0.34", "C3 -1.06 2.94 0.16", "C4 -2.55 -0.91 -1.65", "O5 -0.02 0.75 -2.05", "Zr6 -2.49 -0.88 -4.71", "C 1.84 1.87 1.58", "N 1.55 1.30 0.27", "C 2.45 1.88 -0.70", "H 1.76 2.97 1.57", "H 1.16 1.49 2.33", "H 2.87 1.63 1.90", "H 2.35 1.42 -1.67", "H 3.50 1.78 -0.38", "H 2.28 2.97 -0.82", "C -2.76 1.36 0.59", "H -3.08 1.96 1.47", "H -3.00 0.32 0.79", "H -3.37 1.71 -0.26", "H 0.00 3.11 -0.03", "H -1.37 3.54 1.03", "H -1.63 3.34 -0.71", "C 0.99 -2.72 -1.34", "N 1.37 -1.46 -0.73", "C 2.76 -1.54 -0.27", "H -0.03 -2.64 -1.74", "H 1.00 -3.56 -0.63", "H 1.67 -3.01 -2.16", "H 2.96 -2.48 0.25", "H 2.98 -0.71 0.40", "H 3.48 -1.47 -1.10", "C 0.65 -1.91 2.34", "N -0.04 -0.72 1.88", "C -0.80 -0.16 2.98", "H 1.15 -2.42 1.52", "H -0.05 -2.61 2.82", "H 1.41 -1.65 3.10", "H -0.15 0.02 3.85", "H -1.27 0.78 2.69", "H -1.59 -0.85 3.31", "C -1.97 -2.45 -0.01", "N -1.60 -1.20 -0.64", "H -1.24 -2.73 0.76", "H -2.96 -2.39 0.47", "H -2.01 -3.28 -0.74", "H -2.55 -1.72 -2.43", "H -3.60 -0.89 -1.29", "H -2.36 0.06 -2.13", "H -0.42 1.63 -2.00", "H 1.91 -0.72 -2.32", "H 3.70 -2.75 -2.42", "O -4.41 -1.47 -4.20", "H -3.65 -3.48 -2.57", "O -2.11 -2.88 -5.26", "O -0.54 -1.31 -3.99", "Zr 0.52 0.70 -4.11", "O -2.90 -0.91 -6.80", "O -3.58 0.94 -4.42", "O -1.25 0.76 -5.43", "O 2.18 -0.39 -3.22", "H 1.97 -7.11 -2.56", "O 2.01 -2.74 -4.71", "O 4.11 -3.48 -2.90", "O -0.60 2.61 -3.79", "O 1.94 2.30 -4.15", "Zr 0.02 -3.30 -4.50", "O 1.26 -5.10 -4.06", "O -4.17 -4.05 -3.15", "O 1.47 -7.70 -3.13", "O -6.87 -1.14 -3.77", "H -2.66 -6.42 -2.46", "O -1.24 -4.82 -3.79"]}, "run_times": ["the ground state of a slab in VASP, in PBEsol and then r²SCAN and then HSE06, with its answer to a field (172 atoms): 4,170 s on 16 vCPUs (Intel Xeon).", "a core hole of a slab in VASP, in PBEsol and then r²SCAN and then HSE06, 6 runs (172 atoms): 2,291 to 3,217 s each on 16 vCPUs (AMD EPYC, Intel Xeon)."]}